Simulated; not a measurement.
{"formula": "Mg2In2SeS4", "space_group": "P-3m1", "property": "one free layer's structure and bands, and the energy to peel it off the crystal", "method": {"name": "r²SCAN+rVV10, with HSE06 for the gap that is marked so", "program": "dft", "known_error": "In our tests its exfoliation energies lay within the wide scatter of measurements for three crystals and 35% under the one measurement for a fourth, the gaps of 11 monolayers were on average a fifth narrower than tunnelling spectra give on a substrate (which itself narrows them), and the ionisation energies of three dichalcogenides were within 0.15 eV of the usual values on a substrate, so that with the narrow gaps their affinities came out 0.4 to 0.6 eV too large, while wide-gap BN's ionisation energy was 1.5 eV too small. Those tests were all without HSE06."}, "notes": ["The layer's values leave out spin–orbit coupling.", "The shortest contact between the crystal's layers is S–S.", "The layer was relaxed with about 14 Å of vacuum between its images, keeping its symmetry, and wasn't tested for distortions or unstable vibrations. Its cell is converged to about 0.3% by its stress, with any steps made between relaxations in fixed cells.", "The space group and the ground state are the bulk crystal's, as are the sizes of the errors in the later notes, though their warnings about the method hold for the layer too."], "caution": "Some of these results are doubtful; see the notes after them.", "values": {"exfoliation_energy_meV_per_Å2": 16.3, "exfoliation_energy_meV_per_atom": 24, "layer_band_gap_eV": 1.18, "layer_gap_is_direct": true, "layer_valence_top_at": "Γ", "layer_conduction_bottom_at": "Γ", "layer_band_gap_hse06_eV": 1.59, "layer_ionisation_energy_eV": 5.37, "layer_electron_affinity_eV": 4.2, "layer_magnetic_order": "none", "layer_thickness_between_outermost_nuclei_Å": 12.74, "layer_strain_when_freed_percent": -0.2, "layer_spacing_in_the_crystal_Å": 15.75, "shortest_contact_between_layers_Å": 3.77}, "structure": {"free_layer": {"layer_group_in_its_standard_setting": "p-3m1", "cell": {"a": 3.883, "b": 3.883, "gamma": 120.0}, "columns": ["element", "x", "y", "height_Å"], "atoms": [["Mg", 0.3333, 0.6667, -1.596], ["Mg", 0.6667, 0.3333, 1.596], ["In", 0.6667, 0.3333, -5.239], ["In", 0.3333, 0.6667, 5.239], ["Se", 0.0, 0.0, 0.0], ["S", 0.3333, 0.6667, -6.372], ["S", 0.6667, 0.3333, -2.859], ["S", 0.3333, 0.6667, 2.859], ["S", 0.6667, 0.3333, 6.372]], "relaxed_in": "r²SCAN+rVV10"}, "bulk_crystal": {"cell": {"a": 3.889, "c": 15.75}, "sites": [["Mg", "2d", "1/3", "2/3", 0.1013], ["In", "2d", "1/3", "2/3", 0.6676], ["Se", "1a", 0, 0, 0], ["S", "2d", "1/3", "2/3", 0.4038], ["S", "2d", "1/3", "2/3", 0.8187]], "relaxed_in": "r²SCAN+rVV10", "starting_structure": "a calculated one, made by putting other elements into a structure from the Materials Project or the Crystallography Open Database and relaxing it with the learned potential PET-OMat"}}, "ground_state": {"method": "r²SCAN+rVV10", "program": "dft", "energy_above_hull_meV_per_atom": 55, "magnetic_order": "none"}, "notes_on_the_results": {"notes": ["Where the edges lie is less sure than the gap, since other valleys may come close.", "In HSE06, by the DFT code, at the same positions and without spin–orbit coupling, the layer's gap is 1.59 eV, direct or nearly so. The crystal's gap in HSE06 is 1.34 eV.", "The remaining notes are on the crystal's structure and ground state.", "At its size, the gap in r²SCAN+rVV10 is typically 20 to 40% too narrow, by our tests, and can be under half the real one."]}, "run_times": {"this_property": ["r²SCAN+rVV10 single point, 5 runs (9 atoms): from 9 s (36 k-points, cell with vacuum) to 14 s (192 k-points) on 4 vCPUs (AMD EPYC), summing to 59 s.", "r²SCAN+rVV10 single point (9 atoms, 192 k-points): 11 s on 16 vCPUs (AMD EPYC).", "r²SCAN+rVV10 relaxation in a fixed cell, 3 runs (9 atoms, 64 k-points, cell with vacuum, 4 steps): 6 to 9 s each on 16 vCPUs (AMD EPYC), summing to 22 s.", "r²SCAN+rVV10 single point with band energies, 2 runs (9 atoms, 36 k-points, cell with vacuum): 9 s (bands at 6 k-points) and 14 s (bands at 37 k-points) on 4 vCPUs (AMD EPYC).", "HSE06 single point with band energies (9 atoms, 49 k-points, bands at 1 k-point, cell with vacuum): 31 s on 16 vCPUs (AMD EPYC).", "HSE06 single point (9 atoms, 98 k-points): 16 s on 16 vCPUs (Intel Xeon).", "Together these used 27 vCPU-minutes."]}}